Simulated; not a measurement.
{"formula": "Ba4Bi2O", "space_group": "I4mm", "property": "point defect", "of": {"defect": "Te on Bi's site", "site": ["Bi", "2a", 0, 0, 0.5276]}, "method": {"name": "HSE06 supercell at one k-point, with the atoms held where r²SCAN+rVV10 left them after a search in PBEsol, and corrected for its size", "program": "VASP 6.6.1, with our DFT code for the band gap and the permittivities, and pydefect 0.10.1 for the correction"}, "notes": ["Charges from +1 to −1 were calculated, in a supercell of 56 atoms whose images lie 10.5 Å apart. There, at one mean-value k-point, away from Γ, VASP relaxed eleven defect structures with PBEsol, and then, with r²SCAN+rVV10, the best at each charge that the defect held. A relaxation stops, often at its first step in the second functional, once it is predicted to gain under 4 meV more in the first or 8 meV in the second, and that gain is counted. One that runs out of steps may have up to 50 meV left. The size correction (after Kumagai and Oba) uses a static permittivity of 19 to 24 by axis. Of two sites it is on the one that is lowest at a charge of +1, by 0.13 eV in PBEsol. Its other charges were started only there, and on another site its levels may differ.", "Only the nearest neighbours are listed, so longer bonds may be left out.", "A shallow level's depth isn't the hybrid's own, since the model takes its mass and permittivity from the study in r²SCAN.", "The remaining notes are on the crystal's structure and ground state.", "The ground state's two gaps alone don't show whether spin–orbit coupling has inverted the bands.", "Without spin–orbit coupling, the gap in r²SCAN+rVV10 of a compound of Pb, Bi or Po can be far wider than the real one, as it is in PbTe and Bi₂Te₃.", "With spin–orbit coupling a gap in r²SCAN+rVV10 is usually too narrow, unless the bands are inverted, so it needn't be nearer the real one than the gap without."], "caution": "Some of these results are doubtful; see the notes after them.", "values": {"host_band_gap_eV": 1.07, "stable_charges": [1, 0], "transition_levels": [{"charges": "+1/0", "above_valence_band_eV": 1.07, "below_conduction_band_eV": 0.0, "kind": "shallow donor"}]}, "structure": {"cell": {"a": 5.26, "c": 18.766}, "sites": [["Ba", "2a", 0, 0, 0], ["Ba", "2a", 0, 0, 0.3436], ["Ba", "4b", 0, 0.5, 0.1632], ["Bi", "2a", 0, 0, 0.5276], ["Bi", "2a", 0, 0, 0.8023], ["O", "2a", 0, 0, 0.144]], "relaxed_in": "r²SCAN+rVV10", "starting_structure": "a calculated one from the Materials Project"}, "ground_state": {"method": "r²SCAN+rVV10", "program": "our DFT code", "energy_above_hull_meV_per_atom": 0, "magnetic_order": "none"}, "notes_on_the_results": {"notes": ["VASP then ran HSE06 on two of the defect's structures and on the perfect cell, with the atoms held. Those are the states that were stable in r²SCAN or might become so, and the hybrid hasn't tested any other charge. The valence-band top is the perfect cell's highest level, moved by r²SCAN's step from its k-point to the true top, and the gap of 1.1 eV is HSE06's by our DFT code. These values leave out spin–orbit coupling, which narrows the ground state's gap by 0.52 eV.", "As the Fermi level rises through the gap, the defect's charge goes from +1 to 0. (+1/0) is shallow: no deeper state of its electron was found, and a hydrogen-like model with a calculated band mass of 0.22 free-electron masses binds it by under 0.01 eV. No negative state was found to be stable in the gap.", "Counting from the valence-band top, the study from r²SCAN+rVV10's energies, in the same gap, has (+1/0) shallow, under 0.01 eV from the conduction-band bottom by a hydrogen-like model.", "At a charge of +1, it has 9 Ba at 3.50 to 3.82 Å and 2 O at 4.26 Å, where Bi had 9 Ba at 3.45 to 3.76 Å and 2 O at 4.31 Å.", "At a charge of −1 the extra electrons spread widely from each of the search's usual starting structures that settled in PBEsol, whose conduction band lies too low. So four distorted starting structures were relaxed again at a k-point where that band lies 0.24 eV higher. None gave a settled structure with those electrons localised in the gap. A DX centre isn't ruled out."], "on_the_method": {"known_error": "Twenty donors' levels were 0.13 eV from measured ones on average, but the eight deeper than 0.1 eV were 0.3 off and the worst 1.2."}}, "run_times": {"this_property": ["Our DFT code, r²SCAN single point, 2 runs (7 atoms): 6 s (36 k-points) and 18 s (147 k-points) on 4 vCPUs (Intel Xeon).", "Our DFT code, r²SCAN single point with band energies, 2 runs (7 atoms, 100 k-points): 8 s (bands at 3 k-points) and 15 s (bands at 59 k-points) on 4 vCPUs.", "Our DFT code, HSE06 single point with band energies (7 atoms, 75 k-points, bands at 1 k-point): 65 s on 16 vCPUs (AMD EPYC).", "Our DFT code, r²SCAN single point with band energies (7 atoms, 64 k-points, bands at 4 k-points): 9 s on 4 vCPUs (AMD EPYC).", "Our DFT code, r²SCAN DFPT Γ-point phonons, permittivity and Born charges with their ground state (7 atoms, 100 k-points, 600-point k-mesh for the density and further k-points of its own for the field's response): 52 s on 16 vCPUs (AMD EPYC).", "pydefect, finite-size charge corrections, 13 runs: 2 to 3 s each on 4 vCPUs, summing to 30 s.", "Its runs, timed or not, include those on the perfect crystal, and the semilocal search for the defect's structures."]}}